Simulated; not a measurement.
{"step": "H in the O vacancy → the vacancy + H on a nearby anion, in a cell of charge +1", "site": "a vacancy of O", "place": "1.3 Å into the amorphous In₂O₃ from interface 1, amorphous In₂O₃ under amorphous HfO₂", "stack": "amorphous HfO₂ on amorphous In₂O₃", "series": ["the reactions of one O vacancy (at O91, a vacancy of O) in a stack of amorphous HfO₂ on amorphous In₂O₃, by the reagent", "the step H in the O vacancy → the vacancy + H on a nearby anion, in a cell of charge +1, at the O vacancy of amorphous In₂O₃ in a stack of amorphous HfO₂ on amorphous In₂O₃, by its depth at interface 1, amorphous In₂O₃ under amorphous HfO₂"], "model": "The clean cell has 250 atoms and is 11.0 × 11.0 Å in the plane. It repeats 14 Å of amorphous In₂O₃ and 12 Å of amorphous HfO₂, with no vacuum. The periodic stack has 14 Å of amorphous In₂O₃ and 12 Å of amorphous HfO₂, with two abrupt interfaces and no hydrogen. Both glasses were melted and quenched together, with walls to keep their cations from mixing, on the learned potential NEP89, and then annealed on the learned potential PET-MAD, while a restraint kept the layers from polarising along the normal. This one was chosen from 8 that r²SCAN relaxed, by their energies, gaps, built-in fields and odd coordinations. r²SCAN aged it by keeping whichever of 420 local disturbances lowered it without ordering the glass further, and relaxed its atoms and its period at a fixed area. It is one model of many possible local structures.", "method": "Plane-wave PAW DFT in our DFT code, with waves that fade out about a cutoff of 510 eV and end at 561, the one k-point (¼, ¼, ¼) and 0.01 eV of Gaussian smearing. A model of springs sketched routes for this step, with its possible partners and the sides from which they meet. A learned potential followed those, and proposed 4 routes. The meta-GGA r²SCAN took a single point at each one's top, and relaxed the ends of each, with all atoms free in a fixed lattice. It ran a climbing-image nudged elastic band of five inner images on 1 of them. The screened hybrid HSE06 then relaxed that route's ends and band again. The values in the double range-separated hybrid HISS are single points on HSE06's structures. A charge's periodic images are removed by this study's own solution of Komsa and Pasquarello's model for layered dielectrics. A band edge is the bulk's in the same functional, lined up by the potential in its layer. Every functional's start, top and end were solved with a search for lower electronic states. This is one step at one site of one model, and another mechanism can be lower. The energies have no vibrations, tunnelling or temperature.", "known_errors": "Against 10 measured activation energies of H₂'s reaction with dangling bonds and of the H's loss, with zero-point terms, HSE06 was 0.35 eV off on average (16% of their size). That missed our marks, but beat predicting no change between like cases. The others' mean misses were: HISS 0.36 eV (17%), r²SCAN 0.39 eV (18%). At the Si and Ge of a channel, its barriers counted from H₂ in the gas were on average 0.33 eV too low (21%), and its energies to free an H atom 0.48 eV too high (18%). Some of the measured barriers count from H₂ dissolved in the oxide, which could move that first error by 0.1 eV (6%) either way. Those are all in Si, SiGe, SiC or SiO₂, and no other material's, passivant's or step's energy was checked. In 162 cases drawn at random, a wider search from another seed found a top over 0.1 eV lower in r²SCAN for 11, by up to 1.05 eV (65% of its barrier). In 124 cases, VASP's r²SCAN barrier on the same structures differed by 0.01 eV on average (0.9%).", "notes": ["In HSE06 an atom over 5 Å away moves by over 0.4 Å between the ends, so the energies may include a change in the stack itself.", "In r²SCAN another route's end, with the products placed otherwise, lies 0.67 eV under this one's, so the barrier from there is that much higher.", "The two paths differ in whether In13–O90 and In24–O174 change, so some of the functionals' spread may come from that.", "In HSE06, HISS and r²SCAN the end has two electrons in the stack's own bands, or on atoms further from the site. Its energy then may depend on this thin cell, so no barrier or reaction energy uses it."], "conventions": "The reaction energy is the end's less the start's. Each is this route's own local minimum, with the reactants or the products side by side, and their lowest form can lie well under it. Atoms keep their numbers in the clean stack, but for added ones and the site's own H, which follow those, and z runs across the layers. Each near atom is given in one periodic image, so a bond may cross the cell's edge. An IAO charge is an atom's charge in our DFT code's intrinsic atomic orbitals. This thin cell's gap is wider than the bulk's, so it can hold a carrier on atoms that it would leave in a thick layer.", "bonds_in_HSE06": {"broken": ["In13–O90", "In17–H251", "In24–O174", "In37–O80", "In38–O126", "Hf146–H251"], "formed": ["In33–O80", "O106–H251"]}, "barrier_eV": {"HSE06": 1.47, "HISS": 1.72, "r²SCAN": 1.41}, "agreement_of_the_functionals": {"spread_of_the_barrier": "0.31 eV, or 21% of HSE06's barrier"}, "paths": {"HSE06": {"distance_along_it_angstrom": [0.0, 0.66, 1.48, 2.23, 3.03, 3.95, 4.51], "uncorrected_energy_eV": [0.0, 0.22, 1.46, 0.97, 0.79, 0.53, 0.53], "lengths_angstrom": {"In13–O90": [2.46, 2.42, 2.42, 2.4, 2.43, 2.78, 2.81], "In17–H251": [1.82, 1.78, 2.08, 2.6, 2.9, 3.0, 3.0], "In24–O174": [2.45, 2.41, 2.4, 2.4, 2.56, 2.74, 2.77], "In33–O80": [3.06, 3.06, 3.05, 3.1, 2.98, 2.95, 2.41], "In37–O80": [2.32, 2.31, 2.32, 2.31, 2.36, 2.37, 2.82], "In38–O126": [2.44, 2.41, 2.4, 2.43, 2.58, 3.02, 3.03], "O106–H251": [2.53, 2.18, 1.29, 0.98, 0.97, 0.97, 0.97], "Hf146–H251": [2.22, 2.26, 2.23, 2.55, 2.71, 2.72, 2.73]}}, "r²SCAN": {"distance_along_it_angstrom": [0.0, 0.46, 1.02, 1.55, 2.15, 2.93, 3.45], "uncorrected_energy_eV": [0.0, 0.09, 0.56, 1.4, 0.91, 0.45, 0.42], "lengths_angstrom": {"In17–H251": [1.82, 1.78, 1.79, 2.07, 2.6, 2.9, 2.93], "In33–O80": [2.98, 2.96, 2.96, 2.96, 2.95, 2.84, 2.42], "In37–O80": [2.35, 2.35, 2.35, 2.35, 2.36, 2.44, 2.79], "In38–O126": [2.44, 2.44, 2.41, 2.41, 2.49, 2.8, 2.92], "O106–H251": [2.52, 2.33, 1.93, 1.29, 0.98, 0.97, 0.97], "Hf146–H251": [2.22, 2.25, 2.27, 2.25, 2.55, 2.73, 2.73]}}}, "hydrogen's_vibrations_in_r²SCAN": {"moving_atoms_with_all_others_held": ["H251"], "harmonic_modes_per_cm": {"start": [681, 910, 1556], "top": ["1284i", 965, 1182], "end": [579, 918, 3491]}, "zero_point_energy_to_add_eV": {"barrier": {"H": -0.062, "D": -0.044}, "reverse_barrier": {"H": -0.176, "D": -0.125}, "reaction_energy": {"H": 0.114, "D": 0.081}}}, "rates": {"about": "Estimates as (kT/h) exp(−barrier/kT), with any zero-point term above, and with no entropy or tunnelling. They are for atoms that already lie as at that end, so the supply of a reactant isn't in them. A barrier under 0.15 eV has none, nor has a path with no top between its ends, or an end that is held or that lies over a dip. The isotope ratio is from the harmonic partition functions of the modes above. An error of 0.1 eV is a factor of 18 at 125 °C, and of 6 at 400 °C.", "forward at 125 °C": {"log10_per_second": {"HSE06": -4.9, "HISS": -8.1, "r²SCAN": -4.1}, "spread_in_decades": 4.0, "rate_over_that_with_D_for_every_moving_H": 1.9}, "forward at 400 °C": {"log10_per_second": {"HSE06": 2.6, "HISS": 0.7, "r²SCAN": 3.1}, "spread_in_decades": 2.4, "rate_over_that_with_D_for_every_moving_H": 1.6}}, "electrons_in_HSE06": {"gap of amorphous In₂O₃, eV": 2.04, "start": {"iao_charges": {"H251": -0.22, "In17": 1.07, "Hf146": 1.48, "In1": 1.21, "In18": 1.2, "O106": -0.74}}, "top": {"iao_charges": {"H251": 0.17, "In17": 0.74, "Hf146": 1.46, "In1": 1.2, "In18": 1.19, "O106": -0.74}, "localised orbitals over the valence edge of amorphous In₂O₃": [{"eV": 1.57, "spin": "both", "filling": 1.0, "largest_shares": {"H251": 0.23, "In17": 0.17, "O106": 0.12, "O126": 0.06}}]}, "end": {"iao_charges": {"H251": 0.39, "In17": 1.15, "Hf146": 1.52, "In1": 1.19, "In18": 1.19, "O106": -0.73}}}, "ends_in_HSE06": {"start": [{"atom": "H251", "bonds_angstrom": {"In17": 1.816, "Hf146": 2.223}, "bond_angles_degrees": [109.6]}, {"atom": "In17", "bonds_angstrom": {"H251": 1.816, "O203": 2.133, "O225": 2.176, "O120": 2.227, "O102": 2.335, "O57": 2.389}}, {"atom": "Hf146", "bonds_angstrom": {"O126": 1.945, "O106": 2.034, "O180": 2.064, "O56": 2.157, "H251": 2.223, "O60": 2.234, "O90": 2.243}}, {"atom": "In1", "bonds_angstrom": {"O57": 2.057, "O90": 2.076, "O70": 2.098, "O115": 2.222, "O225": 2.384}}, {"atom": "In18", "bonds_angstrom": {"O202": 2.035, "O112": 2.072, "O60": 2.122, "O115": 2.162, "O116": 2.227}}, {"atom": "O106", "bonds_angstrom": {"Hf144": 1.991, "Hf146": 2.034, "Hf153": 2.233}, "bond_angles_degrees": [102.2, 105.0, 139.5]}], "end": [{"atom": "H251", "bonds_angstrom": {"O106": 0.969}}, {"atom": "In17", "bonds_angstrom": {"O225": 2.139, "O203": 2.157, "O120": 2.176, "O102": 2.205, "O126": 2.208, "O57": 2.215}}, {"atom": "Hf146", "bonds_angstrom": {"O126": 1.937, "O180": 2.019, "O56": 2.101, "O90": 2.113, "O60": 2.144, "O106": 2.201}}, {"atom": "In1", "bonds_angstrom": {"O70": 2.074, "O57": 2.086, "O90": 2.099, "O115": 2.189}, "bond_angles_degrees": [87.3, 104.2, 107.3, 109.5, 119.0, 122.4]}, {"atom": "In18", "bonds_angstrom": {"O202": 2.027, "O112": 2.058, "O115": 2.14, "O60": 2.162, "O116": 2.3}}, {"atom": "O106", "bonds_angstrom": {"H251": 0.969, "Hf144": 2.152, "Hf146": 2.201, "Hf153": 2.415}, "bond_angles_degrees": [94.6, 101.6, 104.1, 110.4, 112.7, 131.2]}]}, "near_atoms_in_HSE06_angstrom": {"start": {"H251": [0.31, -0.44, -1.11], "O106": [-0.21, -0.61, 1.36], "In17": [1.4, 0.97, -1.49], "Hf146": [1.25, -1.7, 0.46], "O60": [-0.62, -2.61, -0.36], "O116": [-2.65, -0.76, -0.24], "O126": [2.69, -0.43, 0.14], "O102": [-0.34, 2.44, -0.97], "Hf144": [-0.5, 0.48, 3.0], "O201": [-0.58, 2.28, 1.94], "Hf153": [-1.96, -1.99, 1.27], "In29": [-2.19, 1.53, -1.54], "In18": [-1.78, -1.85, -1.97], "O250": [-3.06, 1.73, 0.32], "O180": [1.99, -1.87, 2.38], "O112": [-1.96, -0.06, -3.0], "O90": [1.95, -2.67, -1.44], "O206": [-1.89, -0.98, 3.15], "O57": [0.77, 0.16, -3.65], "O225": [3.07, -0.1, -2.39], "O177": [-0.73, -3.29, 2.26], "In1": [1.52, -1.71, -3.23], "O56": [1.58, -3.79, 0.9], "O115": [-0.53, -2.48, -3.62], "In13": [0.4, -4.43, -0.72], "In38": [4.05, -1.89, -1.26], "O174": [-0.97, 5.08, 0.5], "In24": [-2.72, -5.1, -1.01], "In37": [-3.61, -3.32, -9.66], "O80": [-4.3, -5.07, -11.02], "In33": [5.31, 4.0, -12.95]}, "top, those over 0.1 Å from the start": {"H251": [0.0, 0.0, 0.0], "O106": [-0.19, -0.46, 1.19], "In17": [1.23, 0.83, -1.45], "O102": [-0.47, 2.64, -0.9], "O206": [-1.85, -0.94, 3.04]}, "end, those over 0.1 Å from the start": {"H251": [-0.47, 0.29, 0.54], "O106": [-0.28, -0.41, 1.18], "In17": [1.55, 1.06, -1.53], "Hf146": [1.24, -1.82, 0.46], "O60": [-0.59, -2.49, -0.44], "O126": [2.25, -0.19, 0.15], "O102": [-0.25, 2.18, -0.92], "Hf144": [-0.54, 0.53, 3.1], "Hf153": [-2.06, -2.04, 1.2], "In18": [-1.88, -1.92, -2.07], "O90": [2.04, -2.55, -1.36], "O57": [0.76, 0.15, -3.39], "O225": [3.15, -0.13, -2.31], "O177": [-0.66, -3.21, 2.13], "In13": [0.21, -4.52, -0.54], "In38": [4.16, -1.97, -1.38], "O174": [-0.94, 5.0, 0.62], "In24": [-2.88, -5.11, -1.14], "O80": [-4.46, -5.36, -11.3], "In33": [5.47, 4.07, -12.79]}}, "other_routes_in_r²SCAN": ["Its end relaxed to the start's bonds, or most of the way.", "Its end relaxed to the start's bonds, or most of the way."], "run_times": ["r²SCAN relaxation in our DFT code (250 atoms): 114 s on 16 vCPUs (AMD EPYC).", "r²SCAN single point with a search for lower states in our DFT code, 4 runs (250 atoms): 163 to 305 s each on 32 vCPUs (AMD EPYC, Intel Xeon).", "sketches of the reaction's routes from a model of springs: 6 s on 2 vCPUs (AMD EPYC).", "searches for saddles and their ends with a learned potential, and not DFT (250 atoms): 64 s on one shared H100.", "r²SCAN single point in our DFT code, 4 runs (250 atoms): 92 to 106 s each on 16 vCPUs (AMD EPYC).", "r²SCAN relaxation of a reaction's end in our DFT code, 8 runs (250 atoms): 254 to 797 s each on 16 vCPUs (AMD EPYC, Intel Xeon).", "r²SCAN elastic band in our DFT code (250 atoms): 855 s on 32 vCPUs (AMD EPYC).", "HSE06 relaxation in our DFT code (250 atoms): 29 s on one H200.", "HSE06 single point with a search for lower states in our DFT code, 4 runs (250 atoms): 55 to 67 s each on one H200.", "HSE06 relaxation of a reaction's end in our DFT code, 2 runs (250 atoms): 23 to 28 s each on one H200.", "HSE06 elastic band in our DFT code (250 atoms): 181 s on one H200.", "HISS single point with a search for lower states in our DFT code, 4 runs (250 atoms): 76 to 109 s each on one H200.", "r²SCAN displacements of hydrogen in our DFT code, 3 runs (250 atoms): 237 to 450 s each on 16 vCPUs (AMD EPYC, Intel Xeon)."]}